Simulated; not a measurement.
{"material": "amorphous Al₄₈Si₂₅Na₁₅Y₁₂ oxide", "family": "silicate glasses and oxynitrides", "design": {"base": "Al", "second": "Y", "second_percent": 12, "third": "Si", "third_percent": 25, "fourth": "Na", "fourth_percent": 15, "nitrogen": 0}, "nominal_atomic_percent": {"Al": 19.39, "Na": 6.06, "O": 59.6, "Si": 10.1, "Y": 4.85}, "method": "One cell of this glass, which learned potentials quenched from the melt and DFT then relaxed. One cell's values scatter about the glass's. Springs kept the hot anions from pairing. So fast a quench leaves more disorder than a real glass has, and the composition may really crystallise or unmix. VASP then calculated the cells in r²SCAN+rVV10 at one k-point, without spin. A cell counts as relaxed if no force is over 0.15 eV/Å. A learned potential proposes how the ions follow a strain or a field, and directions in which it slides are pinned. That can leave one cell's modulus a fifth too high. The moduli are Voigt's averages, an upper bound. Neighbours are counted within 1.32 times the cation's usual distance to its three nearest anions, and their means are over the cations. The mean bond length averages each kind of bond's median. The formation energy is from the elements' crystals and molecules, whose runs had their own cutoff and k-meshes, with no correction. The electrons' responses are plain r²SCAN's. The spectrum is of independent electrons on a finer mesh, with the empty bands raised by HSE06's shift. Tauc's line is fitted where α is 30,000 to 200,000 per cm, and no gap is given where it ends well below the cells' lowest transitions. The index is at 633 nm, from ε∞ in a finite field, with that spectrum's dispersion.", "check_against_measurements": {"summary": "Against measurements on dense films and bulk glasses of oxides and oxynitrides, this method's mean error, and its root-mean-square error in a change, were: density 1% low and 5% (45 cases); Young's modulus 18% low and 21% (29 cases); index 1% high and 3% (34 cases); dielectric constant κ 3% low and 37% (76 cases); Tauc gap 13% low and 23% (31 cases, and 1 with no value). Over amorphous materials of all sorts, they were 1% high and 2% for 50 bond lengths, and 1% high and 13% for 53 coordination numbers. No formation energy or thermal conductivity was compared.", "properties": {"density": {"bar": "met", "least_change_taken_as_resolved": "12%"}, "Young's modulus": {"bar": "missed, with an error in a change of 21% (23% among films), against a bar of 11% and 64% for predicting no change", "least_change_taken_as_resolved": "26%"}, "refractive index": {"bar": "missed, with an error in a change of 4.1% among films, against a bar of 3.5% and 19% for predicting no change", "least_change_taken_as_resolved": "7%"}, "dielectric constant κ": {"bar": "missed, with an error in a change of 37% (45% among films), against a bar of 15% and 90% for predicting no change", "least_change_taken_as_resolved": "57%"}, "Tauc gap": {"bar": "missed, with an error in a change of 23%, against a bar of 9% and 39% for predicting no change", "least_change_taken_as_resolved": "26%"}, "mean bond length": {"bar": "missed, with an error in a change of 2.7% among films, against a bar of 2% and 22% for predicting no change", "least_change_taken_as_resolved": "4%"}, "mean coordination number": {"bar": "missed, with an error in a change of 13% (15% among films), against a bar of 10% and 69% for predicting no change", "least_change_taken_as_resolved": "17%"}}}, "atoms_in_the_cell": {"Al": 19, "Na": 6, "O": 59, "Si": 10, "Y": 5}, "density_g_per_cm3": 3.017, "youngs_modulus_gpa": 90.333, "mean_coordination": 4.625, "mean_bond_length_angstrom": 1.951, "formation_energy_ev_per_atom": -3.124, "static_dielectric_constant": 7.032, "refractive_index": 1.619, "tauc_gap_ev": 6.203, "bulk_modulus_gpa": 72.458, "shear_modulus_gpa": 34.953, "electronic_dielectric_constant": 2.58, "hse06_gap_between_levels_at_gamma_ev": 5.385, "failures": [], "structure_from_the_learned_potential": {"cubic_cell_side_angstrom": 10.869, "positions_angstrom": {"Al": [[2.145, 9.392, 7.097], [2.1, 3.374, 6.362], [3.375, 6.837, 8.706], [4.664, 10.292, 4.76], [1.028, 4.665, 9.195], [1.759, 6.219, 0.512], [10.072, 4.16, 7.276], [2.797, 6.442, 5.954], [5.566, 4.671, 9.774], [5.517, 6.452, 4.752], [7.277, 10.689, 6.947], [6.031, 10.132, 2.209], [9.808, 9.286, 7.487], [10.735, 0.662, 6.228], [8.818, 9.123, 1.784], [5.905, 0.523, 0.059], [10.176, 6.383, 2.196], [7.535, 7.629, 7.191], [2.384, 0.612, 5.085]], "Na": [[3.857, 7.284, 2.518], [4.864, 2.731, 2.986], [3.272, 0.63, 2.019], [8.93, 1.694, 9.33], [8.016, 4.861, 4.878], [5.07, 1.933, 8.222]], "O": [[8.293, 3.954, 7.113], [2.644, 2.686, 1.665], [3.87, 6.996, 4.761], [0.573, 9.67, 10.607], [10.226, 5.02, 5.743], [4.451, 3.523, 10.579], [9.072, 8.052, 6.462], [5.386, 0.822, 1.696], [0.196, 5.459, 0.934], [7.053, 6.827, 0.603], [5.653, 4.064, 8.143], [1.457, 10.138, 2.216], [7.669, 10.549, 2.797], [7.651, 8.103, 2.73], [7.272, 1.496, 7.4], [7.421, 6.713, 8.65], [2.318, 7.634, 7.207], [0.209, 3.787, 3.542], [3.76, 5.681, 7.273], [9.736, 10.623, 8.747], [6.733, 7.39, 5.62], [2.017, 7.819, 1.108], [1.071, 3.953, 7.614], [6.909, 3.134, 1.99], [8.991, 10.605, 6.188], [3.136, 9.991, 5.752], [9.778, 8.227, 9.135], [0.278, 6.424, 3.654], [7.02, 1.792, 10.51], [0.699, 0.204, 4.523], [3.988, 8.517, 9.178], [1.902, 4.957, 5.3], [8.575, 5.658, 2.531], [3.829, 0.949, 4.219], [0.489, 9.901, 6.813], [1.539, 1.715, 6.15], [8.917, 10.045, 0.304], [3.04, 10.077, 0.207], [3.021, 5.234, 1.171], [4.864, 0.189, 9.539], [1.694, 3.597, 10.416], [4.979, 9.344, 3.33], [9.132, 2.901, 0.752], [5.611, 4.868, 5.538], [7.049, 9.24, 7.932], [6.252, 10.379, 5.548], [9.892, 2.152, 6.855], [9.709, 7.685, 1.121], [10.153, 4.835, 8.982], [4.771, 6.236, 9.692], [6.221, 9.644, 0.508], [3.805, 3.191, 6.553], [10.444, 1.145, 2.385], [7.211, 4.42, 10.443], [2.528, 10.465, 8.419], [8.027, 2.388, 4.919], [9.934, 9.491, 3.184], [5.983, 6.172, 3.069], [1.913, 6.173, 9.581]], "Si": [[3.079, 3.731, 0.517], [7.27, 6.59, 2.191], [4.809, 4.436, 6.859], [7.515, 3.117, 0.496], [0.389, 5.057, 4.512], [1.705, 9.353, 0.801], [3.585, 10.072, 9.525], [8.251, 2.466, 6.51], [9.933, 9.619, 10.009], [0.153, 10.667, 3.044]], "Y": [[8.922, 6.25, 10.158], [0.373, 3.144, 1.522], [8.032, 9.085, 4.661], [6.111, 8.064, 9.857], [8.308, 1.766, 2.892]]}}, "structure_relaxed_by_dft": {"cubic_cell_side_angstrom": 10.849, "positions_angstrom": {"Al": [[2.133, 9.375, 7.084], [2.096, 3.362, 6.355], [3.361, 6.827, 8.684], [4.644, 10.27, 4.751], [1.021, 4.649, 9.18], [1.761, 6.21, 0.511], [10.046, 4.153, 7.262], [2.777, 6.432, 5.942], [5.571, 4.673, 9.752], [5.497, 6.436, 4.735], [7.249, 10.67, 6.937], [6.026, 10.107, 2.209], [9.777, 9.27, 7.473], [10.712, 0.666, 6.226], [8.79, 9.115, 1.79], [5.915, 0.516, 0.051], [10.162, 6.375, 2.19], [7.528, 7.591, 7.174], [2.373, 0.616, 5.078]], "Na": [[3.854, 7.271, 2.513], [4.857, 2.731, 2.977], [3.293, 0.623, 2.019], [8.94, 1.737, 9.311], [7.975, 4.843, 4.877], [5.052, 1.937, 8.208]], "O": [[8.265, 3.958, 7.1], [2.659, 2.68, 1.676], [3.853, 6.981, 4.749], [0.573, 9.665, 10.586], [10.197, 5.01, 5.727], [4.466, 3.52, 10.564], [9.063, 8.025, 6.449], [5.404, 0.826, 1.689], [0.196, 5.451, 0.927], [7.029, 6.802, 0.599], [5.652, 4.059, 8.126], [1.464, 10.126, 2.218], [7.662, 10.524, 2.799], [7.624, 8.088, 2.727], [7.245, 1.493, 7.403], [7.406, 6.682, 8.635], [2.31, 7.619, 7.201], [0.196, 3.769, 3.53], [3.746, 5.667, 7.254], [9.708, 10.619, 8.73], [6.722, 7.359, 5.603], [2.025, 7.811, 1.1], [1.064, 3.947, 7.598], [6.912, 3.146, 1.986], [8.965, 10.589, 6.176], [3.12, 9.967, 5.737], [9.751, 8.22, 9.124], [0.294, 6.414, 3.642], [7.023, 1.789, 10.483], [0.686, 0.211, 4.522], [3.979, 8.502, 9.158], [1.896, 4.938, 5.293], [8.565, 5.654, 2.539], [3.818, 0.949, 4.209], [0.48, 9.883, 6.807], [1.527, 1.712, 6.15], [8.902, 10.046, 0.318], [3.041, 10.082, 0.202], [3.028, 5.233, 1.172], [4.881, 0.182, 9.507], [1.707, 3.592, 10.4], [4.96, 9.324, 3.319], [9.134, 2.901, 0.728], [5.596, 4.852, 5.516], [7.052, 9.209, 7.909], [6.225, 10.356, 5.541], [9.861, 2.154, 6.845], [9.679, 7.675, 1.121], [10.125, 4.815, 8.969], [4.759, 6.227, 9.663], [6.22, 9.616, 0.51], [3.801, 3.171, 6.547], [10.41, 1.129, 2.373], [7.212, 4.416, 10.417], [2.525, 10.463, 8.393], [7.98, 2.387, 4.917], [9.92, 9.451, 3.19], [5.96, 6.145, 3.059], [1.906, 6.159, 9.561]], "Si": [[3.092, 3.726, 0.523], [7.25, 6.574, 2.188], [4.8, 4.424, 6.844], [7.515, 3.114, 0.488], [0.385, 5.042, 4.5], [1.71, 9.348, 0.798], [3.586, 10.062, 9.497], [8.216, 2.465, 6.51], [9.908, 9.617, 9.995], [0.149, 10.637, 3.046]], "Y": [[8.907, 6.23, 10.146], [0.382, 3.114, 1.511], [8.019, 9.061, 4.661], [6.103, 8.044, 9.834], [8.29, 1.77, 2.893]]}}, "run_times": ["melt and quench on the learned potential PET-MAD-S 1.6 (with VASP's single points, to correct its pressure), 6 runs (99 atoms): 5,242 to 11,307 s each on 4 vCPUs (AMD EPYC, Intel Xeon).", "r²SCAN+rVV10 relaxation in VASP, 6 runs (99 atoms): 548 to 2,137 s each on 16 vCPUs (AMD EPYC, Intel Xeon).", "r²SCAN response to a field in VASP, 4 runs (99 atoms): 588 to 1,683 s each on 16 vCPUs (AMD EPYC, Intel Xeon).", "r²SCAN+rVV10 force constants in VASP, 4 runs (99 atoms): 723 to 1,589 s each on 16 vCPUs (AMD EPYC, Intel Xeon).", "r²SCAN+rVV10 elastic constants in VASP, 6 runs (99 atoms): 1,388 to 2,339 s each on 16 vCPUs (AMD EPYC, Intel Xeon).", "HSE06 levels in VASP, 4 runs (99 atoms): 131 to 197 s each on 16 vCPUs (AMD EPYC).", "r²SCAN optical spectrum in VASP, 4 runs (99 atoms): 577 to 911 s each on 16 vCPUs (AMD EPYC)."]}